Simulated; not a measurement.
{"formula": "Cu2O", "space_group": "Pn-3m", "property": "a dopant's or impurity's charge states, levels and formation energy", "of": {"defect": "P on Cu's site"}, "series": ["Guests on Cu's site in Cu2O (Pn-3m)", "P on Cu's site in different crystals"], "results": {"r²SCAN": {"method": {"name": "r²SCAN supercell at one k-point, searched from several starting structures in PBEsol, corrected for its size, and set against HSE06's band edges, with the energies of the states that are stable or nearly so from a larger supercell of 120 atoms", "program": "VASP 6.6.1 for the supercells and the alignment of the band edges, and our DFT code for the host's permittivities, gap in HSE06 and competing phases, with our own scripts for the search, the relaxations and the size correction", "known_error": "As it's run here, against 16 measured levels of s and p elements on a site (12 in Si or Ge), this method was 0.09 eV off on average, or 7% of the gap (34% at worst), where guessing mid-gap is 31% off. That passed our mark. It gave no value for 2 more. The tests of the method as it's run here weren't blind: the calculation, and our rules for which values count, were refined after results on those cases had been seen, though nothing was fitted to them. Formation energies were checked only for 8 interstitial 3d metals in Si, and were 0.43 eV (16%) from measured ones on average, and mostly too low.", "formation_energies": "They are VASP's, all raised by 0.14 eV, which is our DFT code's difference from it on single points at a charge of −1, each with its own elements. That is because VASP's PAW files here are lighter."}, "values": {"host_band_gap_in_HSE06_eV": 2.03, "stable_charges": [2, 1, -1, -2], "transition_levels": [{"charges": "+2/+1", "above_valence_band_eV": 0.36, "below_conduction_band_eV": 1.67}, {"charges": "+1/-1", "above_valence_band_eV": 0.88, "below_conduction_band_eV": 1.15}, {"charges": "-1/-2", "above_valence_band_eV": 1.74, "below_conduction_band_eV": 0.29}], "formation_energy_with_fermi_level_at_valence_band_top_eV": {"+2": 4.34, "+1": 4.7, "0": 6.14, "-1": 6.46, "-2": 8.2}, "formation_energy_with_fermi_level_in_mid_gap_eV": 5.44, "growth_for_these_energies": {"favours_the_defect": "most", "chemical_potentials_from_elements_at_0_K_eV": {"P": -4.59, "Cu": 0.0}, "in_equilibrium_with": ["the phases into which the crystal would decompose, in its place", "elemental Cu", "solid CuO from the Materials Project", "solid Cu₃(PO₄)₂ from the Materials Project"]}, "unpaired_electrons": {"+2": 0, "+1": 1, "-1": 1, "-2": 0}, "capture_of_a_carrier": {"charge_before": 2, "captures": "electron", "zero_phonon_line_eV": 1.67, "relaxation_energy_eV": 0.09, "mean_phonon_energy_meV": null, "huang_rhys_factor": null, "classical_barrier_to_nonradiative_capture_eV": null, "emission_peak_if_radiative_eV": 1.59, "emission_width_at_300_K_eV": 0.16}}, "bader_charges": {"method": "Bader's partition of r²SCAN's density in our DFT code, on VASP's structures and spins, in units of e. They are usually much smaller than formal charges.", "by_the_cell's_charge": {"+2": {"guest": 1.57, "atom_that_it_replaces": 0.57, "nearest_neighbours": [{"element": "O", "count": 2, "mean_charge": -1.39, "in_the_perfect_crystal": -1.15}]}, "+1": {"guest": 1.39, "atom_that_it_replaces": 0.57, "nearest_neighbours": [{"element": "O", "count": 2, "mean_charge": -1.38, "in_the_perfect_crystal": -1.15}]}, "−1": {"guest": 0.69, "atom_that_it_replaces": 0.57, "nearest_neighbours": [{"element": "O", "count": 1, "mean_charge": -1.44, "in_the_perfect_crystal": -1.15}]}, "−2": {"guest": 0.64, "atom_that_it_replaces": 0.57, "nearest_neighbours": [{"element": "O", "count": 1, "mean_charge": -1.46, "in_the_perfect_crystal": -1.15}]}}}, "second_code": {"method": "Our DFT code repeated the stable states in r²SCAN as single points on VASP's structures and spins, with its own PAW files and its own energies of the elements. It then searched each for a lower electronic state, with the spin free and the atoms held. The structures, the band edges, any change in a larger supercell and any hydrogen-like estimate are taken from the first calculation, so those aren't checked.", "levels_above_valence_band": {"(+2/+1)": {"VASP_eV": 0.36, "dft_eV": 0.38, "difference_as_percent_of_the_gap": 0.8}, "(+1/−1)": {"VASP_eV": 0.88, "dft_eV": 0.87, "difference_as_percent_of_the_gap": -0.4}, "(−1/−2)": {"VASP_eV": 1.74, "dft_eV": 1.73, "difference_as_percent_of_the_gap": -0.5}}, "formation_energy_from_the_elements_in_mid_gap": {"VASP_eV": 0.71, "dft_eV": 0.85, "difference_as_percent": 19.4}, "search_by_charge": {"+2": "It found no state more than 0.05 eV lower.", "+1": "It found no state more than 0.05 eV lower.", "−1": "It found no state more than 0.05 eV lower.", "−2": "It found no state more than 0.05 eV lower."}}, "g0w0": {"method": "Our DFT code ran G₀W₀ from r²SCAN, without spin–orbit coupling, on the host's own cell, with a k-mesh of 4×4×4, and on the defect's closed shells, with the supercell's 54 sites and one k-point. A closed shell's quasiparticle gives the level with the atoms held, and our own code corrects that for the cell's size, taking its charge as a point. VASP's energy of the relaxation that follows is added where an electron leaves, and subtracted where one arrives. A level that takes several electrons at once is the mean of its steps. These levels weren't converged in the cell's size or checked against measurements, and a d or f level can depend strongly on the functional from which G₀W₀ starts.", "host's_gap_eV": 1.7, "levels": {"(+2/+1)": {"r²SCAN's_level_as_percent_of_HSE06's_gap": 18, "doubt": "Our DFT code warned of this quasiparticle, or it mixes several of r²SCAN's orbitals.", "G₀W₀'s_level_above_its_valence_band_eV": -0.18, "as_percent_of_its_gap": -11, "steps": [{"from_charge": 2, "to_charge": 1, "G₀W₀'s_level_with_the_atoms_held_eV": -0.15, "r²SCAN's_relaxation_energy_eV": 0.09, "change_in_a_larger_supercell_eV": 0.05}]}, "(−1/−2)": {"r²SCAN's_level_as_percent_of_HSE06's_gap": 86, "G₀W₀'s_level_above_its_valence_band_eV": 1.41, "as_percent_of_its_gap": 83, "steps": [{"from_charge": -2, "to_charge": -1, "G₀W₀'s_level_with_the_atoms_held_eV": 1.18, "r²SCAN's_relaxation_energy_eV": 0.17, "change_in_a_larger_supercell_eV": 0.07}]}}}}, "HSE06": {"method": {"name": "HSE06 supercell at one k-point, with the atoms relaxed from where r²SCAN left them after a search in PBEsol, and corrected for its size, with r²SCAN's changes of energy in a larger supercell of 120 atoms", "program": "Our DFT code, after the semilocal runs in VASP 6.6.1, with our own scripts for the search, the relaxations and the size correction", "known_error": "As it's run here, against 18 measured levels of s and p elements on a site (13 in Si or Ge), this method was 0.08 eV off on average, or 9% of the gap (36% at worst), and mostly too high, where guessing mid-gap is 32% off. That passed our mark. The tests of the method as it's run here weren't blind: the calculation, and our rules for which values count, were refined after results on those cases had been seen, though nothing was fitted to them."}, "values": {"host_band_gap_eV": 2.03, "stable_charges": [1, -1, -2], "transition_levels": [{"charges": "+1/-1", "above_valence_band_eV": 1.04, "below_conduction_band_eV": 0.99}, {"charges": "-1/-2", "above_valence_band_eV": 1.5, "below_conduction_band_eV": 0.53}]}}, "DD-RSH-CAM": {"method": {"name": "DD-RSH-CAM supercell at one k-point, with the atoms relaxed from where r²SCAN left them after a search in PBEsol, and corrected for its size, with r²SCAN's changes of energy in a larger supercell of 120 atoms", "program": "Our DFT code, after the semilocal runs in VASP 6.6.1, with our own scripts for the search, the relaxations and the size correction", "known_error": "As it's run here, against 16 measured levels of s and p elements on a site (13 in Si or Ge), this method was 0.10 eV off on average, or 10% of the gap (42% at worst), and mostly too high, where guessing mid-gap is 31% off. That passed our mark. It gave no value for 2 more. The tests of the method as it's run here weren't blind: the calculation, and our rules for which values count, were refined after results on those cases had been seen, though nothing was fitted to them."}, "values": {"host_band_gap_eV": 2.34, "stable_charges": null, "transition_levels": [{"charges": "+1/-1", "above_valence_band_eV": null, "below_conduction_band_eV": null}, {"charges": "-1/-2", "above_valence_band_eV": null, "below_conduction_band_eV": null}]}}}, "agreement": "The functionals r²SCAN and HSE06 agree that this defect can turn positive (a donor level) or negative (an acceptor level), but not on its charges: in r²SCAN it is stable at a charge of +2, +1, −1 and −2; in HSE06 at +1, −1 and −2. A level counts here however deep it is, and needn't dope the crystal. The defect has no settled list of charges in DD-RSH-CAM. Of the levels that can be compared, (−1/−2) differs most: r²SCAN and HSE06 put it 86% and 74% of the way up their gaps, and differ by 12% of the gap. Levels that aren't settled in DD-RSH-CAM are left out of this comparison, and may differ more. These results aren't independent: the hybrids start from r²SCAN's structures and spins, or from each other's, and try no other charge, and r²SCAN takes HSE06's band edges.", "formation_energy_from_the_elements_in_mid_gap": {"about": "The guest comes from its element at 0 K, and any atom that it replaces returns to its own, so no compound limits their chemical potentials. The Fermi level is in the middle of HSE06's gap, and each method has its own lowest charge there. The elements have r²SCAN's structures and magnetic orders in each method, but for weak moments and moves worth under 0.05 eV, and any change that r²SCAN found in a larger supercell is added in each. Unless it's noted otherwise, the r²SCAN and rev-vdW-DF2 values are VASP's, shifted by our DFT code's difference from it on single points in r²SCAN. The HSE06 value comes from the same code and supercells as its levels, with no dispersion forces. The rev-vdW-DF2 value comes from single points in VASP on r²SCAN's structures and spins, at each charge within 0.5 eV of the lowest in r²SCAN. HSE06's and rev-vdW-DF2's formation energies haven't been checked against measurements. The charge in mid-gap is −1 in r²SCAN, +1 in HSE06, −1 in rev-vdW-DF2.", "r²SCAN": {"program": "VASP, shifted towards our DFT code", "charge": -1, "energy_eV": 0.85}, "HSE06": {"program": "our DFT code", "charge": 1, "energy_eV": 1.68, "by_charge_with_fermi_level_at_valence_band_top_eV": {"+1": 0.66, "−1": 2.75, "−2": 4.25}}, "rev-vdW-DF2": {"program": "VASP, shifted towards our DFT code", "charge": -1, "energy_eV": 0.75}, "agreement": {"on_the_sign": "they agree", "spread_eV": 0.93, "spread_as_percent_of_the_mean_size": 85}}, "explaining_quantities": {"about": "These are for the first supercell, and the charges that came out stable, except those whose energy is only an estimate. Each functional relaxes from the last one's structure, and stops once it's predicted to gain under 8 meV more (16 in r²SCAN, after its first step), so distances may be a few hundredths of an Å off its own minimum, or still the last one's. One k-point can split bonds that should be equal, by as much as 6% for a soft centre in a narrow gap, and so a splitting of that size doesn't show a real distortion. A guest's move off its site may be false too. Orbitals are Kohn–Sham ones at the supercell's one k-point, which misses the band edges, and count from that functional's own valence-band top with no correction for the cell's charge, so they aren't transition levels. The nearest atoms needn't all be bonded.", "host_band_edges_on_r²SCAN's_structure_with_the_mean_potentials_aligned": {"r²SCAN": {"valence_band_top_eV": 0.0, "conduction_band_bottom_eV": 0.79}, "HSE06": {"valence_band_top_eV": -0.82, "conduction_band_bottom_eV": 1.21}}, "host_static_permittivity_in_r²SCAN_principal_values": [9.2, 9.2, 9.2], "r²SCAN": {"moments_and_shares": "within VASP's atomic spheres", "nearest_atoms_of_the_replaced_atom_Å": {"O": [1.84, 1.84]}, "by_charge": {"+2": {"nearest_atoms_Å": {"O": [1.58, 1.67]}, "guest_off_its_site_Å": 0.86, "largest_move_of_a_host_atom_Å": 0.96, "the_cell's_moment_μB": 0, "highest_filled_orbital": {"eV": -0.26, "percent_on_the_guest": 1}, "lowest_empty_orbital": {"eV": 0.08, "percent_on_the_guest": 10}}, "+1": {"nearest_atoms_Å": {"O": [1.61, 1.71]}, "guest_off_its_site_Å": 0.87, "largest_move_of_a_host_atom_Å": 1.02, "the_cell's_moment_μB": 1, "moment_on_the_guest_μB": 0.13, "highest_filled_orbital": {"eV": -0.04, "percent_on_the_guest": 8}, "lowest_empty_orbital": {"eV": 0.4, "percent_on_the_guest": 12}}, "-1": {"nearest_atoms_Å": {"O": [1.58], "Cu": [2.18]}, "guest_off_its_site_Å": 0.95, "largest_move_of_a_host_atom_Å": 1.94, "the_cell's_moment_μB": 1, "moment_on_the_guest_μB": 0.07, "highest_filled_orbital": {"eV": 0.11, "percent_on_the_guest": 5}, "lowest_empty_orbital": {"eV": 0.36, "percent_on_the_guest": 6}}, "-2": {"nearest_atoms_Å": {"O": [1.59], "Cu": [2.17]}, "guest_off_its_site_Å": 1.04, "largest_move_of_a_host_atom_Å": 1.89, "the_cell's_moment_μB": 0, "highest_filled_orbital": {"eV": 0.22, "percent_on_the_guest": 4}, "lowest_empty_orbital": {"eV": 1.11, "percent_on_the_guest": 2}}}}, "HSE06": {"moments_and_shares": "Hirshfeld's and Voronoi's, in our DFT code", "nearest_atoms_of_the_replaced_atom_Å": {"O": [1.84, 1.84]}, "by_charge": {"+1": {"nearest_atoms_Å": {"O": [1.59, 1.67]}, "guest_off_its_site_Å": 0.83, "largest_move_of_a_host_atom_Å": 1.01, "the_cell's_moment_μB": 1, "moment_on_the_guest_μB": 0.23, "highest_filled_orbital": {"eV": 0.04, "percent_on_the_guest": 16}, "lowest_empty_orbital": {"eV": 1.49, "percent_on_the_guest": 20}}, "-1": {"nearest_atoms_Å": {"O": [1.55], "Cu": [2.21]}, "guest_off_its_site_Å": 0.93, "largest_move_of_a_host_atom_Å": 1.89, "the_cell's_moment_μB": 1, "moment_on_the_guest_μB": 0.19, "highest_filled_orbital": {"eV": 0.23, "percent_on_the_guest": 9}, "lowest_empty_orbital": {"eV": 1.21, "percent_on_the_guest": 16}}, "-2": {"nearest_atoms_Å": {"O": [1.58], "Cu": [2.22]}, "guest_off_its_site_Å": 1.03, "largest_move_of_a_host_atom_Å": 1.87, "the_cell's_moment_μB": 0, "highest_filled_orbital": {"eV": 0.41, "percent_on_the_guest": 10}, "lowest_empty_orbital": {"eV": 2.33, "percent_on_the_guest": 4}}}}, "DD-RSH-CAM": {"moments_and_shares": "Hirshfeld's and Voronoi's, in our DFT code", "nearest_atoms_of_the_replaced_atom_Å": {"O": [1.84, 1.84]}, "by_charge": {"+1": {"is_settled": false, "nearest_atoms_Å": {"O": [1.59, 1.66]}, "guest_off_its_site_Å": 0.78, "largest_move_of_a_host_atom_Å": 1.07, "the_cell's_moment_μB": 1, "moment_on_the_guest_μB": 0.09, "highest_filled_orbital": {"eV": 0.72, "percent_on_the_guest": 15}, "lowest_empty_orbital": {"eV": 3.11, "percent_on_the_guest": 3}}, "-1": {"is_settled": false, "nearest_atoms_Å": {"O": [1.56], "Cu": [2.25]}, "guest_off_its_site_Å": 0.9, "largest_move_of_a_host_atom_Å": 1.87, "the_cell's_moment_μB": 1, "moment_on_the_guest_μB": 0.01, "highest_filled_orbital": {"eV": 0.99, "percent_on_the_guest": 14}, "lowest_empty_orbital": {"eV": 2.69, "percent_on_the_guest": 9}}, "-2": {"is_settled": false, "nearest_atoms_Å": {"O": [1.57], "Cu": [2.23]}, "guest_off_its_site_Å": 0.99, "largest_move_of_a_host_atom_Å": 1.86, "the_cell's_moment_μB": 0, "highest_filled_orbital": {"eV": 0.62, "percent_on_the_guest": 14}, "lowest_empty_orbital": {"eV": 2.76, "percent_on_the_guest": 4}}}}}, "structure": {"host": {"relaxed_in": "r²SCAN", "relaxed_by": "our DFT code", "origin_choice": 2, "cell": {"a": 4.247}, "sites": [["Cu", "4b", 0, 0, 0], ["O", "2a", 0.25, 0.25, 0.25]], "starting_structure": "a measured one from the Crystallography Open Database"}, "defect_in_r²SCAN": {"supercell_vectors_Å": [[0.0, -4.247, -8.493], [-8.493, 0.0, 4.247], [-4.247, 8.493, 0.0]], "the_16_nearest_atoms_from_the_guest_by_charge_Å": {"+2": [["O", 0.51, -0.5, 1.41], ["O", -0.62, -1.38, -0.7], ["Cu", 1.74, 1.1, -0.7], ["Cu", -2.0, 1.28, 0.01], ["Cu", -0.2, 0.89, 2.49], ["Cu", 0.01, 1.49, -2.47], ["Cu", -1.93, -0.81, -2.03], ["O", -1.11, 2.38, -1.25], ["Cu", -1.86, -2.61, 0.15], ["Cu", 2.05, -1.16, 2.22], ["O", -3.04, 0.21, 1.16], ["Cu", 2.23, -0.85, -2.24], ["Cu", 0.12, -2.67, -1.92], ["Cu", -2.23, -0.95, 2.38], ["Cu", -0.01, 3.4, -0.16], ["O", 1.17, 0.26, -3.3]], "+1": [["O", 0.43, -0.53, 1.45], ["O", -0.6, -1.42, -0.73], ["Cu", 1.76, 1.06, -0.66], ["Cu", -1.97, 1.26, 0.01], ["Cu", -0.22, 0.92, 2.48], ["Cu", -0.04, 1.47, -2.45], ["Cu", -1.92, -0.8, -2.01], ["O", -1.17, 2.42, -1.29], ["Cu", 1.99, -1.17, 2.22], ["Cu", -1.84, -2.64, 0.12], ["Cu", 2.21, -0.86, -2.28], ["Cu", 0.15, -2.68, -1.95], ["O", -3.1, 0.25, 1.17], ["Cu", -0.07, 3.38, -0.16], ["Cu", -2.27, -0.94, 2.34], ["O", 1.14, 0.28, -3.3]], "-1": [["O", -0.19, 1.43, -0.64], ["Cu", 1.97, -0.94, 0.09], ["Cu", -1.69, -1.44, -0.04], ["Cu", 0.25, -1.55, -1.68], ["Cu", -1.56, 0.1, -1.88], ["Cu", -1.3, 0.43, 2.1], ["O", 1.81, 1.65, 1.44], ["Cu", 0.85, -1.75, 2.51], ["O", -2.43, 1.73, 1.29], ["Cu", -1.43, 2.96, 0.25], ["O", -0.34, -0.6, 3.37], ["Cu", 2.89, 0.53, -1.88], ["O", 1.96, -2.58, 1.3], ["Cu", 0.77, 2.9, -1.88], ["Cu", -3.54, 0.59, 0.32], ["Cu", 0.84, -3.64, 0.28]], "-2": [["O", -0.17, 1.45, -0.63], ["Cu", 1.95, -0.96, 0.1], ["Cu", -1.2, 0.15, 1.87], ["Cu", -1.71, -1.46, 0.0], ["Cu", 0.27, -1.51, -1.67], ["Cu", -1.56, 0.16, -1.8], ["O", 1.75, 1.73, 1.56], ["Cu", 0.75, -1.6, 2.68], ["Cu", -1.39, 2.97, 0.44], ["O", -2.36, 1.79, 1.54], ["O", 1.91, -2.45, 1.52], ["Cu", 2.94, 0.59, -1.75], ["Cu", 0.8, 2.95, -1.75], ["Cu", -3.47, 0.68, 0.53], ["Cu", 0.84, -3.52, 0.45], ["O", -0.46, -0.5, 3.59]]}}}, "notes": {"on all the methods": ["Charges from +4 to −2 were calculated, in a supercell of 54 atoms whose images lie 9.5 Å apart. There, at one mean-value k-point, away from Γ, VASP relaxed 93 defect structures with PBEsol, and then, with r²SCAN, the best at each charge that the defect held. A relaxation stops, often at its first step in the second functional, once it is predicted to gain under 4 meV more in the first or 8 meV in the second (16 after its first step), and that gain is counted. One that runs out of steps may have up to 50 meV left. The size correction (after Kumagai and Oba) uses a static permittivity of 9.2. Of the structures in PBEsol, 52 began from random distortions, at charges of +2, +1, 0, −1 and −2, and one of these came to no usable end. Where PBEsol left other forms near the best there, the lowest few were relaxed in r²SCAN too. Last, nine in PBEsol began from the best structure of a nearby charge. That stage, with its finds carried to nearby charges, lowered the first supercell's own state by 0.27 eV at +2, 0.64 eV at +1, 1.01 eV at −1 and 1.41 eV at −2.", "Only the nearest neighbours are listed, so longer bonds may be left out.", "Every value leaves out spin–orbit coupling, which in r²SCAN narrows the host's gap by 0.09 eV (11%).", "The host was relaxed with its symmetry kept. On a coarser k-mesh that both codes took, VASP's gap with the supercell's PAW files differs from our DFT code's in HSE06 by +0.007 eV (+0.4%), and in DD-RSH-CAM by +0.018 eV (+0.8%).", "DD-RSH-CAM's share of exact exchange comes from the electronic permittivity in r²SCAN, and wasn't made self-consistent. Fitted to the screening in the random-phase approximation on r²SCAN's bands, its inverse range is 1.37 Å⁻¹.", "The search can still miss a lower structure. In 91 settled defects of a random sample, twelve further random starting structures at each charge that they held lowered the least energy at some Fermi level by over 0.1 eV in 11, in r²SCAN's first supercell. The median of those falls was 0.4 eV (17% of the gap), and the largest 1.9 eV. Counting unstable charges too, 27 of 424 states fell by over 0.1 eV. This record's values include no such further random structures.", "At a charge of +2, the stage with random starts replaced the search's earlier state, for a gain of under 0.5 eV. That earlier state didn't go on to any larger supercell or hybrid, where it could be the lower. ", "To scale any error here, 0.1 eV is 4.9% of this crystal's gap in HSE06. The tests and other runs of ours that the methods' notes cite mostly used earlier builds of the programs."], "on r²SCAN": ["Aligned by the mean electrostatic potential, HSE06's valence-band top lies 0.82 eV below r²SCAN's, and its conduction-band bottom 0.42 eV above r²SCAN's, whose gap is 0.79 eV with the supercell's settings. Unless it is said below, a deep level stays put while those edges move, so its depth changes by that edge's shift.", "With r²SCAN, VASP also relaxed the states that are stable or nearly so in a larger supercell, of 120 atoms whose images lie 12.7 Å apart, and corrected them likewise. That changed their energies by −0.02 eV at +2, +0.03 eV at +1, 0.00 eV at 0, −0.04 eV at −1 and +0.03 eV at −2. The results include those changes, while the structures and the relaxation that follows a capture are the first cell's. Any other charge takes the change of the nearest one that was repeated. Counting from the valence-band top, the first cell alone gave (+2/+1) at 0.31 eV; (+1/−1) at 0.91 eV; (−1/−2) at 1.67 eV.", "The level (+1/−1) takes more than one electron at once (negative U), and there the charge 0 lies 0.55 eV higher.", "At a charge of +2, it has 2 O at 1.58 to 1.67 Å, where Cu had 2 O at 1.84 Å, and lies 0.9 Å off the site, and 2 O atoms have moved 0.7 to 1.0 Å off their sites. At a charge of +1, with one unpaired electron and 45% of the atoms' spin on one Cu and one P, it has 2 O at 1.61 to 1.71 Å, where Cu had 2 O at 1.84 Å, and lies 0.9 Å off the site, and one O atom has moved 1.0 Å off its site. At a charge of −1, with one unpaired electron and 34% of the atoms' spin on one Cu, one O and one P, it has 1 O at 1.58 Å, where Cu had 2 O at 1.84 Å (of which 1 O is now 2.84 Å away), and lies 0.9 Å off the site, and one O atom has moved 1.9 Å off its site. At a charge of −2, it has 1 O at 1.59 Å, where Cu had 2 O at 1.84 Å (of which 1 O is now 2.91 Å away), and lies 1.0 Å off the site, and one O atom has moved 1.9 Å off its site.", "These energies put the crystal 34 meV per atom above its competing phases of other formulas, so it is taken as level with them, which narrows the chemical potentials' range or fixes them.", "At a charge of +2 the defect can capture an electron from the conduction-band bottom, which frees 1.67 eV. The atoms then move, by 1.8 amu^½ Å in mass-weighted distance, and give 0.09 eV to phonons, so the emission peaks at 1.59 eV. They relax too little within the cell for the phonons' energy to be told from noise, but by a classical estimate the band is 0.16 eV wide at half its height at 300 K. As it came, that energy is 42 meV, for a Huang–Rhys factor of 2.1, which is only for information. The two states' parabolas cross 7.2 eV up, which is the classical barrier to capture without light. Any error in HSE06's gap passes into these energies. With so little relaxation the barrier can't be told from noise either. In our tests of an earlier version of this method in GaN, emission peaks were 0.15 to 0.9 eV too low, or 4 to 26% of its gap.", "That near the conduction-band bottom, and at so high a charge, (−1/−2) may not lie in the gap at all, given the error of the correction for the cell's size.", "O₂ is taken as no richer than at 1000 K and 1 bar, and all else is at 0 K.", "The level (+2/+1) lies inside r²SCAN's own valence band, and would leave the gap if it moved with that edge to HSE06's. The level (−1/−2) lies inside r²SCAN's own conduction band, and would leave the gap if it moved with that edge to HSE06's.", "The chemical potentials rest on energies at 0 K in r²SCAN, by our DFT code, of the elements, the host and any competing phases, each relaxed within its symmetry and searched for lower magnetic states in small cells. Those phases were picked from lists of known and predicted crystals by earlier calculations and learned potentials' estimates, so one may have been missed. Unmeasured cells that seem to be only the host with a little of the guest weren't counted.", "Between the charges −1 and −2 this P's Bader charge changes by only 0.05 e, so the carriers that make that difference probably lie mostly on the host's atoms."], "on HSE06": ["Our DFT code then relaxed the perfect cell and six of the defect's structures in HSE06, on the same lattice. The perfect cell's atoms moved by up to 0.01 Å, which gained 0.01 eV, and the defect's structures were given the same moves beforehand. The valence-band top is the perfect cell's highest level, moved by HSE06's step from its k-point to the true top, and the gap of 2.0 eV is HSE06's by our DFT code.", "At each structure's end our DFT code searched for a lower electronic state, with the net spin free. The atoms were held in that search, so it can miss a state that is lower only once they have moved. For the states that count it found none more than 0.03 eV lower.", "With r²SCAN, VASP also relaxed the states that are stable or nearly so in a larger supercell, of 120 atoms whose images lie 12.7 Å apart, and corrected them likewise. That changed their energies by −0.02 eV at +2, +0.03 eV at +1, 0.00 eV at 0, −0.04 eV at −1 and +0.03 eV at −2. HSE06 wasn't run in that cell, and its energies at those charges are given the same changes. Any other charge takes the change of the nearest one that was repeated.", "As the Fermi level rises through the gap, the defect's charge goes from +1 to −1, then −2. (+1/−1) lies 1.04 eV above the valence-band top and 0.99 eV below the conduction-band bottom. It takes more than one electron at once (negative U), and there the charge 0 lies 0.42 eV higher. (−1/−2) lies 1.50 eV above the valence-band top and 0.53 eV below the conduction-band bottom.", "Counting from the valence-band top, the study from r²SCAN's energies, in the same gap, has (+2/+1) at 0.36 eV; (+1/−1) at 0.88 eV; (−1/−2) at 1.74 eV.", "At a charge of +1, with one unpaired electron and 59% of the atoms' spin on one Cu and one P, it has 2 O at 1.59 to 1.67 Å, where Cu had 2 O at 1.84 Å, and lies 0.8 Å off the site, and one O atom has moved 1.0 Å off its site. At a charge of −1, with one unpaired electron and 41% of the atoms' spin on one Cu and one P, it has 1 O at 1.55 Å, where Cu had 2 O at 1.84 Å (of which 1 O is now 2.87 Å away), and lies 0.9 Å off the site, and one O atom has moved 1.9 Å off its site. At a charge of −2, it has 1 O at 1.58 Å, where Cu had 2 O at 1.84 Å (of which 1 O is now 2.94 Å away), and lies 1.0 Å off the site, and one O atom has moved 1.9 Å off its site.", "The defect's own relaxation in HSE06 gained 0.13 eV at +2, 0.07 eV at +1, 0.11 eV at 0, 0.13 eV at −1 and 0.14 eV at −2.", "The following capture's numbers are only for information, and aren't settled, since one of its two states isn't counted as stable. At a charge of 0 the defect can capture an electron from the conduction-band bottom, which frees 1.41 eV. The atoms then rearrange, by 12.9 amu^½ Å in mass-weighted distance, and give 0.73 eV to phonons, so the emission peaks at 0.68 eV. An atom moves by 1.5 Å or more, even to the nearest copy of the final structure. Any error in HSE06's gap passes into these energies. So this capture's relaxation probably includes a step from one well to another, which one pair of parabolas doesn't describe, and no phonon energy, Huang–Rhys factor, barrier or width is given. The two charges' structures weren't found in matching places and orientations, and copies that are alike in the crystal can differ in energy in this supercell at its one k-point. So the final state was relaxed again from its copy nearest the initial structure, and ended 0.09 eV lower. The relaxation above is to the state as first found, and is unsure by at least that difference, which is 12% of it. This capture is at the level (0/−1), 0.63 eV above the valence-band top and 1.41 eV below the conduction-band bottom. That isn't among the levels above, since the state at a charge of 0 misses being stable by 0.42 eV where it comes nearest. In that state, with two unpaired electrons and 53% of the atoms' spin on one P and two Cu, it has 2 O at 1.94 Å and 1 Cu at 2.27 Å, where Cu had 2 O at 1.84 Å, and one Cu atom has moved 0.8 Å towards the defect's site."], "on DD-RSH-CAM": ["Our DFT code then relaxed the perfect cell and six of the defect's structures in DD-RSH-CAM, on the same lattice. The perfect cell's atoms moved by up to 0.01 Å, which gained 0.01 eV, and the defect's structures were given the same moves beforehand. The valence-band top is the perfect cell's highest level, moved by DD-RSH-CAM's step from its k-point to the true top, and the gap of 2.3 eV is DD-RSH-CAM's by our DFT code. DD-RSH-CAM's share of exact exchange falls from 100% at short range to 12% at long range, which is the inverse of the crystal's electronic permittivity, and is half way between at 0.3 Å. In our tests DD-RSH-CAM gives Cu₂O its measured gap, but makes those of CuCl, CuBr and CuI 0.5 to 0.8 eV too wide.", "At a charge of 0 the relaxation missed a lower structure, that of the next charge, so its levels aren't settled.", "At each structure's end our DFT code searched for a lower electronic state, with the net spin held, since that search didn't finish in the perfect cell. The atoms were held in that search, so it can miss a state that is lower only once they have moved. For the states that count it found none more than 0.03 eV lower.", "With r²SCAN, VASP also relaxed the states that are stable or nearly so in a larger supercell, of 120 atoms whose images lie 12.7 Å apart, and corrected them likewise. That changed their energies by −0.02 eV at +2, +0.03 eV at +1, 0.00 eV at 0, −0.04 eV at −1 and +0.03 eV at −2. DD-RSH-CAM wasn't run in that cell, and its energies at those charges are given the same changes. Any other charge takes the change of the nearest one that was repeated.", "As the Fermi level rises through the gap, the defect's charge seems to go from +1 to −1, then −2. (+1/−1) isn't settled, and came out 1.91 eV above the valence-band top and 0.43 eV below the conduction-band bottom. It takes more than one electron at once (negative U), and there the charge 0 lies 0.35 eV higher. (−1/−2) isn't settled, and came out 2.20 eV above the valence-band top and 0.14 eV below the conduction-band bottom.", "Counting from the valence-band top, the study from r²SCAN's energies, in HSE06's gap of 2.0 eV, has (+2/+1) at 0.36 eV; (+1/−1) at 0.88 eV; (−1/−2) at 1.74 eV. That puts (+2/+1) 1.67 eV, (+1/−1) 1.15 eV and (−1/−2) 0.29 eV below HSE06's conduction-band bottom.", "At a charge of +1, with one unpaired electron, it has 2 O at 1.59 to 1.66 Å, where Cu had 2 O at 1.84 Å, and lies 0.8 Å off the site, and one O atom has moved 1.1 Å off its site. At a charge of −1, with one unpaired electron, it has 1 O at 1.56 Å, where Cu had 2 O at 1.84 Å (of which 1 O is now 2.86 Å away), and lies 0.9 Å off the site, and one O atom has moved 1.9 Å off its site. At a charge of −2, it has 1 O at 1.57 Å, where Cu had 2 O at 1.84 Å (of which 1 O is now 2.93 Å away), and lies 1.0 Å off the site, and one O atom has moved 1.9 Å off its site.", "The defect's own relaxation in DD-RSH-CAM gained 0.39 eV at +2, 0.21 eV at +1, 0.23 eV at 0, 0.33 eV at −1 and 0.40 eV at −2.", "The following capture's numbers are only for information, and aren't settled, since one of its two states isn't counted as stable. At a charge of −1 the defect can capture a hole from the valence-band top, which frees 1.55 eV. Its luminescence isn't settled, since with the atoms held the charge of 0 came out below its relaxed state, so these numbers are only for information. The relaxation is −0.10 eV within the cell, and −0.09 eV with the correction for its size, which would put the emission's peak at 1.65 eV. This capture is at the level (0/−1), 1.55 eV above the valence-band top and 0.79 eV below the conduction-band bottom. That isn't among the levels above, since the state at a charge of 0 misses being stable by 0.35 eV where it comes nearest. In that state, with two unpaired electrons, it has 2 O at 1.99 Å and 1 Cu at 2.29 Å, where Cu had 2 O at 1.84 Å, and one Cu atom has moved 0.8 Å towards the defect's site.", "That near the conduction-band bottom, and at so high a charge, (−1/−2) may not lie in the gap at all, given the error of the correction for the cell's size."]}, "run_times": ["HSE06 single point, with a search for lower states, in our DFT code, 2 runs (54 atoms): 329 to 1,743 s each on 8 vCPUs (AMD EPYC, Intel Xeon).", "HSE06 relaxation, with a search for lower states, in our DFT code, 8 runs (54 atoms): 165 to 1,830 s each on 8 vCPUs (AMD EPYC, Intel Xeon).", "HSE06 band edges of the host in our DFT code (6 atoms): 7 s on 16 vCPUs (AMD EPYC).", "DD-RSH-CAM single point, with a search for lower states, in our DFT code, 2 runs (54 atoms): 2,139 to 5,418 s each on 8 vCPUs (AMD EPYC, Intel Xeon).", "DD-RSH-CAM relaxation, with a search for lower states, in our DFT code, 8 runs (54 atoms): 234 to 5,651 s each on 8 vCPUs (AMD EPYC, Intel Xeon).", "DD-RSH-CAM band edges of the host in our DFT code (6 atoms): 8 s on 16 vCPUs (AMD EPYC).", "HSE06 single point of a reference in our DFT code, 2 runs (1 to 4 atoms): 20 to 38 s each on 8 vCPUs (AMD EPYC).", "r²SCAN single point, with a search for lower states, in our DFT code, 5 runs (54 atoms): 57 to 124 s each on 8 vCPUs (AMD EPYC, Intel Xeon).", "r²SCAN single point of a reference in our DFT code, 2 runs (1 to 4 atoms): 3 to 4 s each on 8 vCPUs (AMD EPYC).", "G₀W₀ of the host in our DFT code (6 atoms): 28 s on 16 vCPUs (Intel Xeon).", "G₀W₀ of a doped supercell in our DFT code, 2 runs (54 atoms): 158 to 165 s each on 16 vCPUs (Intel Xeon)."]}